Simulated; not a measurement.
{"formula": "Sr2Pd3Zn4Ga", "space_group": "P-4m2", "property": "plasma frequency and Fermi velocity", "method": {"name": "r²SCAN", "program": "The DFT code and BoltzTraP2 26.3.1", "known_error": "In our tests on 28 metals, its plasma frequencies missed the measured ones by 13% in the median and were mostly too high, most of all in the magnets Fe and FeSn, at 1.7 and 2.6 times the measured."}, "notes": ["BoltzTraP2 interpolated the bands from 660 irreducible k-points. The sums over the Fermi surface are at 300 K, without spin–orbit coupling. The plasma frequency is Drude's, unscreened. All electrons are taken to have one mean free path λ, which isn't calculated. Correlations that make electrons heavier are left out."], "values": {"plasma_frequency_eV": 4.75, "rms_fermi_velocity_1e5_m_per_s": 6.23, "resistivity_times_mean_free_path_1e-16_ohm_m2": 14.6, "lowest_plasma_frequency_eV": 4.04, "highest_plasma_frequency_eV": 5.07, "resistivity_times_mean_free_path_along_best_axis_1e-16_ohm_m2": 12.8, "resistivity_times_mean_free_path_along_worst_axis_1e-16_ohm_m2": 20.4}, "structure": {"cell": {"a": 4.366, "c": 10.434}, "sites": [["Sr", "2g", 0, 0.5, 0.2483], ["Pd", "1a", 0, 0, 0], ["Pd", "2g", 0, 0.5, 0.6255], ["Zn", "1c", 0.5, 0.5, 0.5], ["Zn", "1d", 0, 0, 0.5], ["Zn", "2g", 0, 0.5, 0.8705], ["Ga", "1b", 0.5, 0.5, 0]], "relaxed_in": "r²SCAN", "starting_structure": "a calculated one from the Alexandria database"}, "ground_state": {"method": "r²SCAN", "program": "dft", "energy_above_hull_meV_per_atom": 60, "magnetic_order": "none"}, "notes_on_the_results": {"notes": ["The plasma frequency is 5.07 eV in the ab plane and 4.04 along c, with a root mean square of 4.75. On their own k-mesh, these sums have 0.44 states per eV and atom at the Fermi level.", "The resistivity times λ is 12.8 × 10⁻¹⁶ Ω m² in the ab plane and 20.4 along c, with a harmonic mean of 14.6."]}, "run_times": {"this_property": ["r²SCAN single point with band energies (10 atoms, 256 k-points, bands at 50 k-points): 25 s on 4 vCPUs (AMD EPYC).", "r²SCAN single point with band energies, 6 runs (10 atoms, 256 k-points): from 15 s (bands at 115 k-points) to 38 s (bands at 320 k-points) on 16 vCPUs (AMD EPYC), summing to 3.0 min.", "BoltzTraP2, band interpolation and Boltzmann transport, 4 runs (10 atoms, 9 bands): from 10 s (115 irreducible k-points) to 14 s (660 irreducible k-points) on 4 vCPUs (AMD EPYC), summing to 46 s.", "Together these used 52 vCPU-minutes."]}}